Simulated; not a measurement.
{"formula": "MgInTe2", "space_group": "R-3m", "property": "Bader charges", "method": {"name": "r²SCAN+rVV10, with Bader's analysis of the density", "program": "our DFT code", "known_error": "In our tests on over 100 crystals, our DFT code's and VASP's mean charges of an element differed by 0.01 e in the median, and by about 0.3 e at most, in perchlorates, where our DFT code's match a calculation with all the electrons."}, "notes": ["A Bader charge is not an oxidation state: in a salt it's usually smaller, and in an alloy it also counts how the atoms share the space.", "Our own script averages the atoms' charges, and gives any maximum of the density on a bond between two like atoms of a non-metal or metalloid to those atoms.", "Electrons between the atoms, as in an electride, count as an atom's unless the density has a maximum there.", "The values leave out spin–orbit coupling."], "values": {"mean_charges_e": {"Mg": 1.6, "In": 0.74, "Te": -1.17}, "mean_basin_volumes_Å3": {"Mg": 7.1, "In": 22.5, "Te": 41.2}}, "structure": {"cell": {"a": 4.269, "c": 21.287}, "sites": [["Mg", "3a", 0, 0, 0], ["In", "3b", 0, 0, 0.5], ["Te", "6c", 0, 0, 0.2552]], "relaxed_in": "r²SCAN+rVV10", "starting_structure": "a calculated one from the Alexandria database"}, "ground_state": {"method": "r²SCAN+rVV10", "program": "our DFT code", "energy_above_hull_meV_per_atom": 76, "magnetic_order": "none"}, "run_times": {"this_property": ["Our DFT code, r²SCAN+rVV10 single point with Bader charges (4 atoms, 2,048 k-points): 22 s on 4 vCPUs (Intel Xeon)."]}}